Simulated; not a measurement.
{"subject": "A step of wet etching: the Si–O bond of Si(OH)₃–OAs(OH)₂, attacked in water by HF₂⁻, with 3 further water molecules", "context": "The cluster is a free molecule that stands for one site of arsenic-doped oxide, with no lattice to hold it. The etchant is met in buffered and dilute HF. Clusters and etchants are crossed systematically, so this needn't be a workable etch, and one step's rate isn't a film's etch rate.", "cluster_smiles": "O[As](O)[O:2][Si:1](O)(O)O", "etchant_smiles": "[F-:3].F", "numbered_atoms": "1 is the centre, 2 leaves it, and 3 or an atom like it attacks. Protons on N, O, S and halogens are free to move, so the names are of the starting forms.", "total_charge": -1, "method": {"search": "A learned potential (OrbMol-v2), with a correction for the solvent that we fitted to DFT, searched at random for the complexes, intermediates and saddles, with protons passing directly or by way of the other molecules. It kept only paths on which the named etchant breaks the named bond, though a water may bind the centre too, and which leave the cluster's other bonds whole. So an attack by another of the molecules, on another bond or on a capping group may be faster. Most of that search ran on a quicker network that we taught to copy the potential, which then refined the lowest. All structures are closed shells, so no path by way of radicals, or of the solid's own electrons and holes, was searched.", "structures_and_vibrations": "B3LYP-D4 in PySCF, in a C-PCM continuum of water with SMD's radii (but at least 2 Å for metals), then converged the lowest candidates, followed each saddle downhill to both its ends by relaxations in short steps, and gave the vibrations, by differences of its forces. Its basis is def2-SVP on H to F, and def2-TZVP on heavier atoms without the main groups' f functions, with diffuse functions on N, chalcogens and halogens. Every structure, vibration and energy here is from DFT or beyond. ", "energies": "Final energies are single points by PySCF, in the def2-TZVPD basis with density fitting, in SMD's continuum of water at 25 °C, with SMD18's radii for Br and I and at least 2 Å for each metal. Elements past Kr have def2's scalar-relativistic core potentials, and there is no other relativity, no spin–orbit coupling and no counterpoise correction. The second continuum is C-PCM, with 1.2 times the van der Waals radii (1.32 Å for H, and at least 2.4 Å for metals) and no surface tensions. The values in a vacuum are on the same structures. There most ions with two or more negative charges don't bind their last electrons, which only the basis holds in. CCSD(T) is a composite estimate of its basis limit in a vacuum, with ωB97M-V's solvation energy added: Hartree–Fock in quadruple zeta, MP2's correlation extrapolated from triple and quadruple zeta (both by PySCF), and Psi4's DLPNO-CCSD(T) less its local MP2 in triple zeta, with its normal cut-offs, but for a tight one on pairs and looser ones on triples. The bases are jun-cc-pV(n+d)Z for H, B to F and Al to Cl, cc-pwCVnZ for the d block, and aug-cc-pwCVnZ less its highest diffuse shell for the heavier p block, with core potentials from Cu on. The d block's outer cores and the heavier p block's d shells are correlated, and other cores are frozen. On 14 small reactions of ours, the local approximation was 0.014 eV (0.6% of their mean size) from canonical CCSD(T) on average, and at most 0.04 eV (3%), and bound every complex a little too weakly.", "charges_and_bond_orders": "Charges, Wiberg's bond orders (both in intrinsic atomic orbitals) and frontier levels are ωB97M-V's in SMD. Atoms are numbered by their lines in that point's own structure, and angles are in degrees.", "free_energies": "A free energy adds to each method's energy the zero-point and thermal terms of a rigid rotor and harmonic oscillator, with Grimme's free-rotor entropy for soft modes, at 1 mol/L. Each state is the lowest arrangement that was found for it, with no symmetry number or entropy of conformers, so values are for one bond. Changes of conformer and of hydrogen bonds, the moves of protons away from an intermediate's centre or within the reactants' and products' complexes, and a metal's uptake of water are all taken to be fast.", "barriers_and_rates": "The barrier is the largest rise in free energy along the path, from the separate reactants, their complex, or any intermediate that is reached before that rise's top. B3LYP-D4, with estimated thermal terms, judges which minima off the path are so reached. But where such a minimum seemed deep enough to raise the barrier, and its way in lay within about 30 kJ/mol of that top, ωB97M-V at 25 °C settles it for all methods. Every method's barrier is along the path that is lowest by ωB97M-V, which needn't be its own lowest. Rates are Eyring's, with no tunnelling or recrossing. The continuum is that of pure water at 25 °C at every temperature, which is a rough stand-in for a hot or concentrated bath, and its own entropy is counted in the energy. Bringing molecules together costs a gas's entropy here, so a barrier from the separate reactants probably grows too fast with temperature, by roughly 15 kJ/mol in 100 K, and these rates give no reliable activation energy."}, "known_errors": "These calculations missed their check against measurements, in every method. On 31 measured rates of molecules in water, ωB97M-V's barriers are 13 kJ/mol (17%) off on average, which is over a hundredfold in rate. It orders 49 of 53 clearly different pairs of molecules' rates rightly, but its differences are about as far off as the measured ones are large. Against 19 etch rates of Si, Ge and their compounds, each taken as one site's barrier, it's 27 kJ/mol (30%) off, and orders only 16 of 21 clear pairs rightly, so it doesn't predict selectivities. Its 22 activation energies are 30 kJ/mol (51%) too low on average. No molecule tested an oxidation, fluoride's attack on Si, or any bond of Si or Ge but Si–O, and nothing tested HfO₂, ZrO₂, a low-k film or any III–V compound but AlN. For Si–O bonds, ωB97M-V's barriers are 13 kJ/mol (19%) too high on average for four methylsiloxanes with H₃O⁺ and OH⁻, but 30 (30%) too low against six etch rates of silica. In our own tests, three new searches in place of the one, with an earlier and less thorough way of following them up, moved 102 barriers by 4 kJ/mol (6%) on average, 13 of them by over 10, and by at most 26. Converging and vibrating the structures again in a triple-zeta basis on every atom moved 21 smaller cases' barriers by 1.2 kJ/mol (1.4%) on average, and by at most 4. The forces leave out the grid's response. Adding it, on a finer grid, moved 34 structures' free energies by 0.3 kJ/mol on average (0.4% of a typical barrier), and by at most 3.", "separate_reactants": {"about": "The zero of every level is the cluster alone at 1 mol/L, and the etchant together with its waters at 1 mol/L, each in the continuum. The etchant's waters are arranged as in a further search, for forms with fewer hydrogen bonds, whose softer vibrations lower the free energy. ", "cluster": {"centre": "Si5", "centre's_charge": 1.93, "centre's_neighbours": [{"atoms": "Si5–O4", "group": "O(As), which leaves", "length_ang": 1.64, "bond_order": 0.74, "charge": -0.97, "hydrogen_bonds_accepted": 0}, {"atoms": "Si5–O6", "group": "OH", "length_ang": 1.634, "bond_order": 0.75, "charge": -0.92, "hydrogen_bonds_accepted": 0, "angle_from_the_leaving_atom": 111}, {"atoms": "Si5–O7", "group": "OH", "length_ang": 1.636, "bond_order": 0.74, "charge": -0.92, "hydrogen_bonds_accepted": 0, "angle_from_the_leaving_atom": 112}, {"atoms": "Si5–O8", "group": "OH", "length_ang": 1.639, "bond_order": 0.75, "charge": -0.94, "hydrogen_bonds_accepted": 0, "angle_from_the_leaving_atom": 108}], "highest_filled_eV": -10.252, "lowest_empty_eV": 0.739}, "etchant_with_its_waters": {"molecules": "HF₂⁻ + 3 H₂O", "highest_filled_eV": -11.33, "imaginary_modes_counted_as_real_per_cm": ["52i"]}}, "mechanism": "associative: the centre takes a new group, and the bond breaks afterwards", "lowest_path_found": [{"point": "the reactants' complex", "molecules": "AsSiH₅O₆ + 2 F⁻ + H₃O⁺ + 2 H₂O", "free_energy_at_25_C_kJ_per_mol": {"PBE0-D3(BJ)": 14.1, "r²SCAN-D4": 5.0, "LC-ωPBE-D3(BJ)": 27.3, "ωB97M-V in C-PCM": 19.8}, "energy_without_thermal_terms_by_ωB97M-V_kJ_per_mol": -62.5, "centre": "Si5", "centre's_charge": 1.92, "centre's_neighbours": [{"atoms": "Si5–O4", "group": "O(As), which leaves", "length_ang": 1.63, "bond_order": 0.75, "charge": -0.97, "hydrogen_bonds_accepted": 0}, {"atoms": "Si5–O6", "group": "OH", "length_ang": 1.639, "bond_order": 0.74, "charge": -0.92, "hydrogen_bonds_accepted": 0, "angle_from_the_leaving_atom": 112}, {"atoms": "Si5–O7", "group": "OH", "length_ang": 1.638, "bond_order": 0.73, "charge": -0.92, "hydrogen_bonds_accepted": 1, "angle_from_the_leaving_atom": 112}, {"atoms": "Si5–O8", "group": "OH", "length_ang": 1.634, "bond_order": 0.76, "charge": -0.95, "hydrogen_bonds_accepted": 0, "angle_from_the_leaving_atom": 107}]}, {"point": "saddle 1", "what": "Between the two ends of its descents, Si5–F9 forms and H19 moves from O12 to F10.", "unstable_mode_per_cm": "173i", "that_mode_mostly_changes": ["Si5–F9"], "free_energy_at_25_C_kJ_per_mol": {"ωB97M-V": 62.0, "PBE0-D3(BJ)": 56.9, "r²SCAN-D4": 45.0, "LC-ωPBE-D3(BJ)": 63.6, "ωB97M-V in C-PCM": 50.1}, "energy_without_thermal_terms_by_ωB97M-V_kJ_per_mol": -22.4, "centre": "Si5", "centre's_charge": 1.89, "centre's_neighbours": [{"atoms": "Si5–O4", "group": "O(As), which leaves", "length_ang": 1.645, "bond_order": 0.72, "charge": -0.97, "hydrogen_bonds_accepted": 0}, {"atoms": "Si5–O6", "group": "OH", "length_ang": 1.65, "bond_order": 0.74, "charge": -0.92, "hydrogen_bonds_accepted": 0, "angle_from_the_leaving_atom": 115}, {"atoms": "Si5–O7", "group": "OH", "length_ang": 1.69, "bond_order": 0.64, "charge": -0.9, "hydrogen_bonds_accepted": 1, "angle_from_the_leaving_atom": 104}, {"atoms": "Si5–O8", "group": "OH", "length_ang": 1.649, "bond_order": 0.73, "charge": -0.92, "hydrogen_bonds_accepted": 0, "angle_from_the_leaving_atom": 117}, {"atoms": "Si5–F9", "group": "F", "length_ang": 2.257, "bond_order": 0.2, "charge": -0.68, "hydrogen_bonds_accepted": 1, "angle_from_the_leaving_atom": 82}], "other_changing_bonds": [{"atoms": "F10–H19", "length_ang": 1.264, "bond_order": 0.3}, {"atoms": "O12–H19", "length_ang": 1.106, "bond_order": 0.53}]}, {"point": "intermediate 1", "what": "an adduct", "molecules": "AsSiH₅O₆F⁻ + HF + 3 H₂O", "free_energy_at_25_C_kJ_per_mol": {"ωB97M-V": 40.2, "PBE0-D3(BJ)": 38.3, "r²SCAN-D4": 26.1, "LC-ωPBE-D3(BJ)": 45.1, "ωB97M-V in C-PCM": 26.8}, "energy_without_thermal_terms_by_ωB97M-V_kJ_per_mol": -52.2, "centre": "Si5", "centre's_charge": 1.88, "centre's_neighbours": [{"atoms": "Si5–O4", "group": "O(As), which leaves", "length_ang": 1.678, "bond_order": 0.68, "charge": -0.97, "hydrogen_bonds_accepted": 0}, {"atoms": "Si5–O6", "group": "OH", "length_ang": 1.678, "bond_order": 0.71, "charge": -0.92, "hydrogen_bonds_accepted": 0, "angle_from_the_leaving_atom": 119}, {"atoms": "Si5–O7", "group": "OH", "length_ang": 1.76, "bond_order": 0.55, "charge": -0.91, "hydrogen_bonds_accepted": 1, "angle_from_the_leaving_atom": 96}, {"atoms": "Si5–O8", "group": "OH", "length_ang": 1.692, "bond_order": 0.66, "charge": -0.9, "hydrogen_bonds_accepted": 1, "angle_from_the_leaving_atom": 117}, {"atoms": "Si5–F9", "group": "F", "length_ang": 1.771, "bond_order": 0.44, "charge": -0.63, "hydrogen_bonds_accepted": 1, "angle_from_the_leaving_atom": 87}]}, {"point": "saddle 2", "what": "Between the two ends of its descents, H19 moves from F10 to O4.", "unstable_mode_per_cm": "237i", "that_mode_mostly_changes": ["O4–H19", "F10–H19"], "free_energy_at_25_C_kJ_per_mol": {"ωB97M-V": 42.7, "PBE0-D3(BJ)": 43.7, "r²SCAN-D4": 30.7, "LC-ωPBE-D3(BJ)": 49.2, "ωB97M-V in C-PCM": 35.7}, "energy_without_thermal_terms_by_ωB97M-V_kJ_per_mol": -44.9, "centre": "Si5", "centre's_charge": 1.9, "centre's_neighbours": [{"atoms": "Si5–O4", "group": "OH(As), which leaves", "length_ang": 1.852, "bond_order": 0.45, "charge": -0.85, "hydrogen_bonds_accepted": 0}, {"atoms": "Si5–O6", "group": "OH", "length_ang": 1.668, "bond_order": 0.7, "charge": -0.91, "hydrogen_bonds_accepted": 1, "angle_from_the_leaving_atom": 92}, {"atoms": "Si5–O7", "group": "OH", "length_ang": 1.689, "bond_order": 0.66, "charge": -0.89, "hydrogen_bonds_accepted": 1, "angle_from_the_leaving_atom": 87}, {"atoms": "Si5–O8", "group": "OH", "length_ang": 1.671, "bond_order": 0.71, "charge": -0.92, "hydrogen_bonds_accepted": 0, "angle_from_the_leaving_atom": 90}, {"atoms": "Si5–F9", "group": "F", "length_ang": 1.703, "bond_order": 0.5, "charge": -0.65, "hydrogen_bonds_accepted": 0, "angle_from_the_leaving_atom": 178}], "other_changing_bonds": [{"atoms": "O4–H19", "length_ang": 1.196, "bond_order": 0.44}, {"atoms": "F10–H19", "length_ang": 1.156, "bond_order": 0.39}]}, {"point": "intermediate 2", "what": "an adduct", "molecules": "AsSiH₆O₆F + F⁻ + 3 H₂O", "free_energy_at_25_C_kJ_per_mol": {"ωB97M-V": 41.7, "PBE0-D3(BJ)": 42.2, "r²SCAN-D4": 31.0, "LC-ωPBE-D3(BJ)": 47.8, "ωB97M-V in C-PCM": 32.4}, "energy_without_thermal_terms_by_ωB97M-V_kJ_per_mol": -48.4, "centre": "Si5", "centre's_charge": 1.9, "centre's_neighbours": [{"atoms": "Si5–O4", "group": "OH(As), which leaves", "length_ang": 1.956, "bond_order": 0.37, "charge": -0.79, "hydrogen_bonds_accepted": 0}, {"atoms": "Si5–O6", "group": "OH", "length_ang": 1.651, "bond_order": 0.74, "charge": -0.94, "hydrogen_bonds_accepted": 0, "angle_from_the_leaving_atom": 90}, {"atoms": "Si5–O7", "group": "OH", "length_ang": 1.68, "bond_order": 0.66, "charge": -0.89, "hydrogen_bonds_accepted": 1, "angle_from_the_leaving_atom": 85}, {"atoms": "Si5–O8", "group": "OH", "length_ang": 1.654, "bond_order": 0.74, "charge": -0.94, "hydrogen_bonds_accepted": 0, "angle_from_the_leaving_atom": 90}, {"atoms": "Si5–F9", "group": "F", "length_ang": 1.695, "bond_order": 0.51, "charge": -0.65, "hydrogen_bonds_accepted": 0, "angle_from_the_leaving_atom": 177}]}, {"point": "saddle 3", "what": "Between the two ends of its descents, Si5–O4 breaks.", "unstable_mode_per_cm": "134i", "that_mode_mostly_changes": ["O4–Si5"], "free_energy_at_25_C_kJ_per_mol": {"ωB97M-V": 42.4, "PBE0-D3(BJ)": 43.1, "r²SCAN-D4": 31.5, "LC-ωPBE-D3(BJ)": 50.2, "ωB97M-V in C-PCM": 29.5}, "energy_without_thermal_terms_by_ωB97M-V_kJ_per_mol": -45.3, "centre": "Si5", "centre's_charge": 1.93, "centre's_neighbours": [{"atoms": "Si5–O4", "group": "OH(As), which leaves", "length_ang": 2.248, "bond_order": 0.23, "charge": -0.81, "hydrogen_bonds_accepted": 0}, {"atoms": "Si5–O6", "group": "OH", "length_ang": 1.63, "bond_order": 0.77, "charge": -0.93, "hydrogen_bonds_accepted": 0, "angle_from_the_leaving_atom": 85}, {"atoms": "Si5–O7", "group": "OH", "length_ang": 1.664, "bond_order": 0.68, "charge": -0.89, "hydrogen_bonds_accepted": 1, "angle_from_the_leaving_atom": 81}, {"atoms": "Si5–O8", "group": "OH", "length_ang": 1.634, "bond_order": 0.77, "charge": -0.93, "hydrogen_bonds_accepted": 0, "angle_from_the_leaving_atom": 85}, {"atoms": "Si5–F9", "group": "F", "length_ang": 1.66, "bond_order": 0.54, "charge": -0.63, "hydrogen_bonds_accepted": 0, "angle_from_the_leaving_atom": 177}]}, {"point": "the products' complex", "molecules": "SiH₃O₃F + AsH₃O₃ + F⁻ + 3 H₂O", "free_energy_at_25_C_kJ_per_mol": {"ωB97M-V": 10.1, "PBE0-D3(BJ)": -0.1, "r²SCAN-D4": -9.9, "LC-ωPBE-D3(BJ)": 15.5, "ωB97M-V in C-PCM": -2.4}, "energy_without_thermal_terms_by_ωB97M-V_kJ_per_mol": -80.8, "centre": "Si5", "centre's_charge": 1.98, "centre's_neighbours": [{"atoms": "Si5–O4", "group": "OH(As), which leaves", "length_ang": 3.887, "bond_order": 0, "charge": -0.85, "hydrogen_bonds_accepted": 1}, {"atoms": "Si5–O6", "group": "OH", "length_ang": 1.625, "bond_order": 0.77, "charge": -0.95, "hydrogen_bonds_accepted": 0}, {"atoms": "Si5–O7", "group": "OH", "length_ang": 1.628, "bond_order": 0.75, "charge": -0.93, "hydrogen_bonds_accepted": 1}, {"atoms": "Si5–O8", "group": "OH", "length_ang": 1.613, "bond_order": 0.81, "charge": -0.96, "hydrogen_bonds_accepted": 0}, {"atoms": "Si5–F9", "group": "F", "length_ang": 1.613, "bond_order": 0.61, "charge": -0.6, "hydrogen_bonds_accepted": 0}]}], "barrier": {"at_25_C_kJ_per_mol": {"ωB97M-V": 62.0, "PBE0-D3(BJ)": 56.9, "r²SCAN-D4": 45.0, "LC-ωPBE-D3(BJ)": 63.6, "ωB97M-V in C-PCM": 50.1}, "range_over_the_methods_kJ_per_mol": 18.6, "that_range_as_percent_of_ωB97M-V's_barrier": 30, "by_ωB97M-V_it_runs": "from the separate reactants to saddle 1", "its_parts_by_ωB97M-V_kJ_per_mol": {"energy_in_a_vacuum": -100.9, "the_continuum": 78.5, "zero_point_energy": 14.6, "thermal_enthalpy": -10.1, "minus_T_times_entropy": 79.8}, "the_same_rise_by_the_structures'_B3LYP-D4_kJ_per_mol": 56.3}, "rates": [{"celsius": 25, "barrier_by_ωB97M-V_kJ_per_mol": 62.0, "log10_of_the_rate_per_second_with_1_mol_per_L_of_etchant": {"ωB97M-V": 1.9, "PBE0-D3(BJ)": 2.8, "r²SCAN-D4": 4.9, "LC-ωPBE-D3(BJ)": 1.7, "ωB97M-V in C-PCM": 4.0}, "log10_of_the_dilute_rate_constant_from_the_separate_reactants_by_ωB97M-V_L_per_mol_s": 1.9}, {"celsius": 80, "barrier_by_ωB97M-V_kJ_per_mol": 75.8, "log10_of_the_rate_per_second_with_1_mol_per_L_of_etchant": {"ωB97M-V": 1.6, "PBE0-D3(BJ)": 2.4, "r²SCAN-D4": 4.2, "LC-ωPBE-D3(BJ)": 1.4, "ωB97M-V in C-PCM": 3.4}}], "net_reaction": {"about": "That bond's reaction with the neutral reagent, between separate molecules in the continuum with no explicit water, each at 1 mol/L but for water, which is pure. Against eight measured equilibria, ωB97M-V's net reactions are 28 kJ/mol (109%) too favourable for the four in which HF replaces a borate's OH, and 6 (47%) off on average for the rest. Against the NBS tables (Wagman et al., J. Phys. Chem. Ref. Data 11, Suppl. 2, 1982), ωB97M-V in SMD hydrates a lone HF 14 kJ/mol (43%) too weakly, and a water 4 kJ/mol (16%) too strongly, which by itself makes the side with HF too high.", "smiles": "F + O[As](O)O[Si](O)(O)O >> O[As](O)O + O[Si](O)(O)F", "free_energy_at_25_C_kJ_per_mol": {"ωB97M-V": -41.3, "PBE0-D3(BJ)": -40.8, "r²SCAN-D4": -45.8, "LC-ωPBE-D3(BJ)": -39.8, "CCSD(T)": -42.5, "ωB97M-V in C-PCM": -38.4}, "energy_without_thermal_terms_by_ωB97M-V_kJ_per_mol": -22.5}, "starts_in_the_search": 9706, "series": ["Si(OH)₃ bound to a glass's dopant through O, in which what changes is the group that leaves", "Si(OH)₃–OAs(OH)₂ with each etchant"], "structures_ang": {"the separate cluster": ["O 0.049 -1.047 -2.097", "As 0.842 -1.771 -0.640", "O -0.822 -2.113 0.030", "O 1.119 -0.210 0.265", "Si 0.146 1.075 0.567", "O 0.611 1.853 1.927", "O 0.305 2.257 -0.554", "O -1.400 0.542 0.675", "H 0.718 -0.869 -2.780", "H -0.749 -2.707 0.797", "H 0.531 1.386 2.773", "H 0.147 2.025 -1.481", "H -1.497 -0.423 0.518"], "the reactants' complex": ["O -1.573 1.606 -2.194", "As -0.149 0.575 -2.470", "O -0.923 -0.981 -1.878", "O 0.706 1.021 -0.929", "Si 1.802 0.539 0.176", "O 3.314 0.444 -0.449", "O 1.512 -0.985 0.704", "O 1.784 1.630 1.392", "F -0.593 -1.103 2.148", "F -2.414 1.676 0.285", "O -0.723 1.604 2.387", "O -2.216 -0.742 0.359", "O 0.982 -2.817 -1.291", "H -1.873 1.644 -1.238", "H -0.236 -1.699 -1.797", "H 3.654 1.201 -0.949", "H 0.710 -1.093 1.302", "H 0.886 1.758 1.805", "H -2.362 0.303 0.361", "H -1.340 1.760 1.632", "H -0.718 0.623 2.475", "H -1.540 -0.942 1.133", "H -1.718 -0.907 -0.512", "H 1.734 -2.875 -1.900", "H 1.292 -2.241 -0.551"], "saddle 1": ["O -0.802 2.286 -1.956", "As 0.651 1.311 -1.659", "O -0.071 -0.302 -2.162", "O 0.393 1.106 0.132", "Si 1.241 0.198 1.211", "O 1.931 1.058 2.437", "O 2.624 -0.255 0.352", "O 0.726 -1.347 1.475", "F -0.573 0.597 2.493", "F -2.804 2.182 -0.344", "O -1.979 -1.528 -0.667", "O -2.581 0.321 1.105", "O 2.113 -1.946 -1.781", "H -1.559 2.175 -1.302", "H 0.671 -0.960 -2.176", "H 1.262 1.395 3.054", "H 3.232 0.456 0.105", "H -0.083 -1.370 2.008", "H -2.692 1.205 0.450", "H -1.281 -1.078 -1.213", "H -1.529 -2.286 -0.263", "H -1.742 0.459 1.700", "H -2.363 -0.439 0.478", "H 2.404 -1.376 -1.029", "H 2.811 -1.861 -2.447"], "intermediate 1": ["O -0.557 2.415 -2.062", "As 0.785 1.312 -1.607", "O -0.041 -0.222 -2.192", "O 0.314 1.185 0.127", "Si 0.965 0.203 1.322", "O 1.971 0.897 2.470", "O 2.349 -0.336 0.378", "O 0.404 -1.391 1.409", "F -0.430 0.633 2.325", "F -2.850 2.307 -0.586", "O -1.730 -1.529 -0.418", "O -2.746 0.518 0.976", "O 2.090 -1.934 -1.787", "H -1.370 2.301 -1.514", "H 0.649 -0.933 -2.193", "H 1.493 1.327 3.194", "H 3.083 0.292 0.331", "H 1.033 -2.022 1.031", "H -2.804 1.519 0.124", "H -1.034 -1.654 0.265", "H -1.243 -1.046 -1.127", "H -1.949 0.648 1.545", "H -2.498 -0.280 0.425", "H 1.865 -2.819 -1.466", "H 2.249 -1.393 -0.968"], "saddle 2": ["O 0.767 -1.953 2.754", "As -0.237 -1.842 1.261", "O -1.189 -0.388 1.830", "O 1.026 -0.918 0.288", "Si 0.907 -0.315 -1.460", "O 0.768 1.270 -0.961", "O -0.504 -1.233 -1.590", "O 2.411 -0.972 -1.773", "F 0.794 0.172 -3.088", "F 2.588 -0.033 1.801", "O 0.518 1.810 1.775", "O -1.727 2.399 -1.587", "O -2.737 -0.005 -0.423", "H 1.444 -1.244 2.789", "H -1.889 -0.204 1.155", "H 0.710 1.442 0.007", "H -0.833 -1.296 -2.499", "H 2.795 -1.446 -1.022", "H 1.861 -0.449 1.004", "H -0.152 1.096 1.882", "H 1.357 1.355 1.990", "H -2.258 1.665 -1.218", "H -0.806 2.087 -1.447", "H -2.043 -0.528 -0.886", "H -3.571 -0.472 -0.583"], "intermediate 2": ["O 1.956 2.089 1.399", "As 1.935 0.455 0.678", "O 2.239 1.013 -1.012", "O 0.068 0.326 0.519", "Si -1.328 1.467 -0.239", "O -2.385 0.905 0.898", "O -0.297 2.733 0.158", "O -1.174 0.688 -1.690", "F -2.492 2.521 -0.876", "F -0.497 -2.061 0.891", "O 0.961 -0.953 -2.410", "O 1.121 -3.122 -0.818", "O -1.868 -1.018 2.841", "H 1.189 2.584 1.006", "H 1.906 0.317 -1.634", "H -2.098 0.281 1.600", "H -0.632 3.605 -0.100", "H -0.430 0.063 -1.826", "H -0.191 -0.664 0.645", "H 1.020 -1.192 -3.347", "H 1.064 -1.798 -1.895", "H 0.511 -2.768 -0.111", "H 1.991 -3.184 -0.397", "H -1.325 -1.536 2.190", "H -1.244 -0.751 3.532"], "saddle 3": ["O 1.959 2.111 1.400", "As 2.003 0.446 0.728", "O 2.312 0.976 -0.982", "O 0.184 0.255 0.566", "Si -1.438 1.553 -0.293", "O -2.370 0.958 0.905", "O -0.329 2.730 0.098", "O -1.218 0.692 -1.664", "F -2.593 2.569 -0.915", "F -0.404 -2.180 0.991", "O 0.894 -0.919 -2.362", "O 1.128 -3.126 -0.842", "O -1.897 -1.002 2.736", "H 1.180 2.563 0.989", "H 1.914 0.306 -1.592", "H -2.070 0.286 1.565", "H -0.594 3.629 -0.151", "H -0.452 0.084 -1.779", "H -0.064 -0.716 0.705", "H 0.920 -1.141 -3.304", "H 1.012 -1.775 -1.866", "H 0.548 -2.813 -0.089", "H 2.019 -3.191 -0.468", "H -1.313 -1.555 2.146", "H -1.332 -0.741 3.479"], "the products' complex": ["O -1.371 -0.478 2.705", "As 0.192 -1.190 2.230", "O -0.393 -1.978 0.670", "O 0.902 0.311 1.473", "Si -0.398 0.443 -2.187", "O -0.458 2.037 -1.873", "O -1.367 -0.390 -1.178", "O 1.084 -0.175 -2.326", "F -1.040 0.318 -3.662", "F 2.593 -0.403 -0.338", "O 1.954 -2.937 -0.346", "O -0.311 2.580 0.749", "O -2.643 1.052 0.843", "H -1.821 0.066 1.998", "H 0.386 -2.462 0.283", "H -0.383 2.325 -0.924", "H -0.970 -1.018 -0.498", "H 1.707 -0.238 -1.525", "H 1.604 0.053 0.798", "H 2.307 -2.006 -0.321", "H 2.469 -3.426 0.313", "H 0.137 3.363 1.100", "H 0.185 1.786 1.091", "H -2.349 0.562 0.044", "H -2.016 1.803 0.882"]}, "run_times": ["search by a learned potential (OrbMol-v2) plus a model of solvation (25 atoms): 820 s on 32 vCPUs (AMD EPYC).", "convergence of saddles, with the descents to their ends, by B3LYP-D4 in C-PCM water, in PySCF, 3 runs (25 atoms): 786 to 879 s each on 8 vCPUs (AMD EPYC, Intel Xeon).", "relaxation of the lowest candidates by B3LYP-D4 in C-PCM water, in PySCF, 5 runs (25 atoms): 60 to 672 s each on 8 vCPUs (AMD EPYC, Intel Xeon).", "vibrations by B3LYP-D4 in C-PCM water, in PySCF, 8 runs (13 to 25 atoms): 223 to 1,259 s each on 16 vCPUs (AMD EPYC, Intel Xeon).", "search by a learned potential (OrbMol-v2) plus a model of solvation, 2 runs (12 to 13 atoms): 99 to 333 s each on 16 vCPUs (AMD EPYC, Intel Xeon).", "relaxation of the lowest candidates by B3LYP-D4 in C-PCM water, in PySCF, 5 runs (2 to 13 atoms): 12 to 350 s each on 4 vCPUs (AMD EPYC).", "vibrations by B3LYP-D4 in C-PCM water, in PySCF, 4 runs (2 to 12 atoms): 7 to 189 s each on 4 vCPUs (AMD EPYC).", "search by a learned potential (OrbMol-v2) plus a model of solvation, 3 runs (2 to 8 atoms): 11 to 149 s each on 4 vCPUs (AMD EPYC).", "def2-TZVPD single points in PySCF, in four functionals in SMD water, and in ωB97M-V also in C-PCM and a vacuum, 7 runs (25 atoms): 571 to 705 s each on 8 vCPUs (AMD EPYC, Intel Xeon).", "def2-TZVPD single points in PySCF, in four functionals in SMD water, and in ωB97M-V also in C-PCM and a vacuum, 5 runs (2 to 13 atoms): 11 to 234 s each on 4 vCPUs (AMD EPYC, Intel Xeon)."]}